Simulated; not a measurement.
{"formula": "AuInF6", "space_group": "P4_12_12", "property": "spin–orbit splittings at the band edges", "method": {"name": "r²SCAN with spin–orbit coupling", "program": "dft", "known_error": "In our tests on 11 semiconductors with no atom heavier than tellurium, r²SCAN's split-off energies were typically 5% under the measured ones (in Carrier and Wei, arXiv:cond-mat/0403409), while its gaps are usually too narrow, and its spin splittings have had only one test against measurement (Sakano et al., arXiv:1205.3005)."}, "notes": ["The bands, and so the gap, were made self-consistent with spin–orbit coupling, with no atom moved.", "Coordinates of k are in the reciprocal axes of the conventional cell.", "The remaining notes are on the crystal's structure and ground state.", "In our tests on compounds of Rh, Ir, Pd, Pt or Au with oxygen or a halogen, the gap in r²SCAN was typically 30 to 50% narrower than HSE06's, which may itself be too wide.", "With spin–orbit coupling a gap in r²SCAN is usually too narrow, so it needn't be nearer the real one than the gap without."], "caution": "The crystal's structure or ground state is in some doubt; see the notes after the results.", "structure": {"cell": {"a": 5.661, "c": 27.334}, "sites": [["Au", "8b", 0.0082, 0.1693, 0.1175], ["In", "8b", 0.1647, 0.6706, 0.4839], ["F", "4a", 0.149, 0.149, 0], ["F", "4a", 0.5783, 0.5783, 0], ["F", "8b", 0.0069, 0.5653, 0.6625], ["F", "8b", 0.0215, 0.1769, 0.8297], ["F", "8b", 0.0346, 0.8935, 0.0763], ["F", "8b", 0.0547, 0.6172, 0.9991], ["F", "8b", 0.1622, 0.3304, 0.3178]], "relaxed_in": "r²SCAN", "starting_structure": "a guess, made by putting other elements into another crystal's structure, and relaxing or resizing it with learned potentials"}, "values": {"r²SCAN_gap_without_the_coupling_eV": 3.0, "r²SCAN_gap_with_the_coupling_eV": 2.83, "valence_top_at": "near k = (0, 0, 0.17)", "conduction_bottom_at": "near k = (0.42, 0, 0)", "valence_spin_splitting_meV": 3, "valence_spin_splitting_coefficient_α_eV_Å": "under 0.05", "conduction_spin_splitting_meV": 7}, "ground_state": {"method": "r²SCAN", "program": "dft", "energy_above_hull_meV_per_atom": 0, "magnetic_order": "none"}, "notes_on_the_results": {"notes": ["Without the coupling, neither edge is a threefold level that lies clear of the other bands, so no split-off energy is given.", "Spins at the valence edge: the band's two branches lie 2.9 meV apart. The edge lies 0.038 Å⁻¹ from Γ, where time reversal makes them meet, and under 1 meV higher than the band there. Near Γ they have no splitting that is linear in k, or one with a coefficient under 0.05 eV Å. The fit gives about 0.037, which is too small to be resolved here.", "Spins at the conduction edge: the band's two branches lie 6.9 meV apart. The edge lies 0.092 Å⁻¹ from X, where time reversal makes them meet, and 5.8 meV lower than the band there. At X the level is fourfold, or nearly, so no one linear coefficient describes it. In the directions that were tried, a step of 0.004 Å⁻¹ parts the two levels nearest the gap as an α of up to 0.10 eV Å would, which doesn't count.", "The remaining notes are on the crystal's structure and ground state.", "The ground state's band edges weren't searched for again with spin–orbit coupling, so its gap with that may be too wide."]}, "run_times": {"this_property": ["r²SCAN+SOC single point with band energies (64 atoms, 16 k-points, with a search for the band edges over many further k-points): 14 min on 16 vCPUs (Intel Xeon)."]}}